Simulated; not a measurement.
{"formula": "C6H13Cl2NO5", "space_group": "P2_1", "property": "Bader charges", "method": {"name": "r²SCAN+rVV10, with Bader's analysis of the density", "program": "our DFT code", "known_error": "In our tests on over 100 crystals, our DFT code's and VASP's mean charges of an element differed by 0.01 e in the median, and by about 0.3 e at most, in perchlorates, where our DFT code's match a calculation with all the electrons."}, "notes": ["Sites are numbered by element in the order of the structure's list, and are given only where an element's atoms differ by 0.05 e or more.", "A Bader charge is not an oxidation state: in a salt it's usually smaller, and in an alloy it also counts how the atoms share the space.", "Our own script averages the atoms' charges, and gives any maximum of the density on a bond between two like atoms of a non-metal or metalloid to those atoms.", "The remaining notes are on the crystal's structure and ground state.", "In a crystal of molecules, the gap in r²SCAN+rVV10 was typically 35 to 45% narrower than by G₀W₀ in our tests."], "values": {"mean_charges_e": {"C": 0.65, "H": 0.3, "O": -1.23, "N": -1.17, "Cl": -0.24}, "charges_of_unlike_sites_e": {"C1": 0.51, "C2": 0.52, "C3": 0.31, "C4": 0.21, "C5": 1.83, "C6": 0.51, "H1": 0.05, "H2": 0.06, "H3": 0.64, "H4": 0.06, "H5": 0.51, "H6": 0.05, "H7": 0.52, "H8": 0.51, "H9": 0.04, "H10": 0.64, "H11": 0.64, "H12": 0.17, "H13": 0.05, "O1": -1.2, "O2": -1.28, "O3": -1.21, "O4": -1.19, "O5": -1.26}, "mean_basin_volumes_Å3": {"C": 6.5, "H": 4.1, "O": 15.7, "N": 12.4, "Cl": 29.9}}, "structure": {"cell": {"a": 8.519, "b": 6.073, "c": 9.594, "beta": 96.62}, "sites": [["C", "2a", 0.0879, 0, 0.3563], ["C", "2a", 0.193, 0.3649, 0.2833], ["C", "2a", 0.2273, 0.1599, 0.3742], ["C", "2a", 0.3002, 0.6917, 0.9305], ["C", "2a", 0.331, 0.8536, 0.8129], ["C", "2a", 0.3778, 0.0474, 0.3378], ["H", "2a", 0.0524, 0.9764, 0.244], ["H", "2a", 0.0788, 0.4351, 0.3011], ["H", "2a", 0.1057, 0.6786, 0.634], ["H", "2a", 0.1242, 0.8404, 0.4014], ["H", "2a", 0.1695, 0.3414, 0.5474], ["H", "2a", 0.1858, 0.3162, 0.1729], ["H", "2a", 0.2537, 0.0935, 0.5914], ["H", "2a", 0.3651, 0.3038, 0.544], ["H", "2a", 0.3557, 0.9789, 0.2316], ["H", "2a", 0.4017, 0.5, 0.2636], ["H", "2a", 0.3726, 0.7468, 0.4096], ["H", "2a", 0.3955, 0.694, 1.016], ["H", "2a", 0.4721, 0.1692, 0.3395], ["O", "2a", 0.0409, 0.5723, 0.5739], ["O", "2a", 0.2294, 0.8694, 0.7076], ["O", "2a", 0.3091, 0.5299, 0.3141], ["O", "2a", 0.4306, 0.8829, 0.4373], ["O", "2a", 0.4578, 0.9569, 0.8356], ["N", "2a", 0.255, 0.2292, 0.5248], ["Cl", "2a", 0.122, 0.765, 0.9997], ["Cl", "2a", 0.2915, 0.4156, 0.8651]], "relaxed_in": "r²SCAN+rVV10", "starting_structure": "a measured one from the Crystallography Open Database"}, "ground_state": {"method": "r²SCAN+rVV10", "program": "our DFT code", "energy_above_hull_meV_per_atom": 214, "magnetic_order": "none"}, "notes_on_the_results": {"notes": ["The remaining notes are on the crystal's structure and ground state.", "Its volume ends 5% smaller than in the measured structure from which it began. The calculation leaves out thermal and zero-point expansion."]}, "run_times": {"this_property": ["Our DFT code, r²SCAN+rVV10 single point with Bader charges (54 atoms, 80 k-points): 36 s on 16 vCPUs (Intel Xeon)."]}}